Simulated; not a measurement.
{"formula": "Mg2Ga3CrS8", "space_group": "R-3m", "property": "Bader charges", "method": {"name": "r²SCAN, with Bader's analysis of the density", "program": "our DFT code", "known_error": "In our tests on over 100 crystals, our DFT code's and VASP's mean charges of an element differed by 0.01 e in the median, and by about 0.3 e at most, in perchlorates, where our DFT code's match a calculation with all the electrons."}, "notes": ["A Bader charge is not an oxidation state: in a salt it's usually smaller, and in an alloy it also counts how the atoms share the space.", "Our own script averages the atoms' charges, and gives any maximum of the density on a bond between two like atoms of a non-metal or metalloid to those atoms.", "The remaining notes are on the crystal's structure and ground state.", "r²SCAN can choose the wrong magnetic order, or give one to a crystal that really has none."], "caution": "The crystal's structure or ground state is in some doubt; see the notes after the results.", "values": {"mean_charges_e": {"Mg": 1.67, "Ga": 1.41, "Cr": 1.45, "S": -1.13}, "mean_basin_volumes_Å3": {"Mg": 6.4, "Ga": 10.4, "Cr": 9.9, "S": 27.1}}, "structure": {"cell": {"a": 7.255, "c": 17.819}, "sites": [["Mg", "6c", 0, 0, 0.3744], ["Ga", "9d", 0.5, 0, 0.5], ["Cr", "3a", 0, 0, 0], ["S", "6c", 0, 0, 0.2387], ["S", "18h", 0.1506, 0.8494, 0.0856]], "relaxed_in": "r²SCAN", "starting_structure": "a calculated one from the Alexandria database"}, "ground_state": {"method": "r²SCAN", "program": "our DFT code", "energy_above_hull_meV_per_atom": 93, "magnetic_order": "antiferromagnetic"}, "notes_on_the_results": {"notes": ["The remaining notes are on the crystal's structure and ground state.", "Without a U, the gap in r²SCAN of a compound with moments on an open d shell can be several times too narrow."]}, "run_times": {"this_property": ["Our DFT code, r²SCAN single point with Bader charges (28 atoms, 98 k-points, spin-polarised): 24 s on 16 vCPUs (AMD EPYC)."]}}